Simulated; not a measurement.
{"formula": "RbTcBr5", "space_group": "C2/c", "property": "band gap", "method": {"name": "HSE06, without phonons or spin–orbit coupling", "program": "dft", "known_error": "In our one test on a magnet of a 4d or 5d metal HSE06's gap was about 2 eV wider than the measured one, and in 44 magnetic insulators of 3d metals it missed by 0.7 eV on average."}, "notes": ["Whether the gap is direct is judged in the zone of the magnetic cell, which is twice as large as the crystal's primitive cell and folds its bands.", "The remaining notes are on the crystal's structure and ground state.", "r²SCAN+rVV10 can choose the wrong magnetic order, or give one to a crystal that really has none."], "values": {"band_gap_eV": 1.4, "gap_type": "direct", "least_direct_gap_eV": 1.4}, "structure": {"cell": {"a": 13.506, "b": 7.768, "c": 9.916, "beta": 111.72}, "sites": [["Rb", "4e", 0, 0.4857, 0.25], ["Tc", "4a", 0, 0, 0], ["Br", "4e", 0, 0.9113, 0.25], ["Br", "8f", 0.1338, 0.2325, 0.536], ["Br", "8f", 0.1463, 0.2138, 0.1073]], "relaxed_in": "r²SCAN+rVV10", "starting_structure": "a calculated one from the Alexandria database"}, "ground_state": {"method": "r²SCAN+rVV10", "program": "dft", "energy_above_hull_meV_per_atom": 123, "band_gap_eV": 0.85, "magnetic_order": "antiferromagnetic"}, "run_times": {"this_property": ["HSE06 single point with band energies (28 atoms, 9 k-points, bands at 9 k-points, spin-polarised): 46 s on 32 vCPUs (AMD EPYC)."]}}